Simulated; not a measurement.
{"what": "Modifying a surface, as before an etch: added HCl, on diamond(100)-(2×1), with one H on each dimer atom", "coverage": "3 HCl molecules in the cell, which is 3.0 per nm², or 3/16 for each (1×1) cell of the unreconstructed face", "series": "The coverage changes, through 1, 2, 3, 4 and 6 in the cell.", "method": "Plane-wave PAW DFT in our DFT code, with a smooth cutoff centred on 570 eV, a Γ-centred 3×3 mesh, a dipole correction, and Gaussian smearing of 0.02 eV, extrapolated to zero. Slabs and gases were relaxed in r²SCAN+rVV10. RPBE, rev-vdW-DF2 and HSE06 are single points on the r²SCAN+rVV10 structures and lattice, and of those only rev-vdW-DF2 has dispersion. The cell keeps the untreated lattice, so a modified layer can be strained. Energies have no zero-point, thermal or spin–orbit terms, and none is a barrier. Each slab's energy had a search for lower electronic states, spin-polarised ones included (a lighter one in HSE06). Each gas is the lowest of a few shapes, in each functional's own lowest spin, which needn't be the measured ground state.", "starting_surface": "C₁₂₈H₃₂, over 101.2 Å². The slab was cut from the bulk crystal, with 8 atomic layers and a back of H-ended dimers. The lowest 3 layers and their H are held.", "search": "Basin hopping with short anneals, on the learned potentials PET-MAD-XS and PET-MAD-S (1.6), which have no spin, tried 4,326 structures, with the added atoms on the surface, in its bonds and beneath it. From the lowest, 200 more were tried on another learned potential. The lowest structures at a neighbouring coverage (after a further search) and with other added elements were also tried here, first on a learned potential. The structure shown was missed by this coverage's own search, and made from the lowest with another element in the added one's place. The surface's own atoms could move, but none was added or lost. A structure didn't count if a molecule had come off (but for a hydride that hydrogen bonds hold), if two like added atoms had bonded, if one lay among the held atoms, or if it stood over 6 Å above the starting top. DFT calculated 22 of them and relaxed 16, with PET-MAD-S choosing the optimiser's steps. The lowest in this cell needn't be the real surface's form, nor one that it can reach.", "known_errors": "This kind's check against measurements passed for structures, and missed for energies and levels. In r²SCAN+rVV10, 25 bond lengths of adatoms on metals, Si and Ge were off by a mean 1.3% (0.03 Å), and the commonest site was right in all 30 layers, though for I on Ni(100) the lowest structure was a rebuilt one, and not the measured overlayer. It overbound H, O, Cl and I on metals by a mean 12% of the bond to the free atom (0.41 eV in 14 cases, against a mark of 8%), and by 28% in the four with a halogen. On those 14, rev-vdW-DF2 erred by 12% and RPBE by 5%. They take the lowest calculated coverage, which can be below the measured one. In r²SCAN+rVV10, eight changes of a work function, ionisation energy or electron affinity were off by a mean 38% (0.51 eV, against a mark of 25%), and 11 of 12 measured signs were right. The largest error was 87% (2.6 eV), for O on diamond, where the search found a rebuilt layer that the real surface needn't have. No binding energy was checked on a semiconductor. Against nine measured enthalpies of reactions among main-group gases, the bare electronic energies were off by a mean 2% (0.16 eV) in r²SCAN+rVV10, 8% in RPBE, 5% in rev-vdW-DF2 and 2% in HSE06. Against four of tungsten's fluorides, which also lack spin–orbit coupling, r²SCAN+rVV10 overbound by a mean 7% (0.9 eV). Removal energies haven't been checked against measurements, and aren't etch rates. They can jump by several eV between coverages, with how well the hole heals. Of about 1,600 whose remaining atoms another calculation also reached, a fifth were over 10% lower with the rest in its lowest known form. RPBE's removal energies can be far below the others'. In one test each on Si, TiN and HfO₂, relaxing the slabs in RPBE at its own volume raised them by 1, 5 and 19% (up to 0.65 eV), which closed under a fifth of that difference. A second search, twice as hard and from another seed, ended over 0.05 eV a cell above or below the first in 3 of 78 plain overlayers, and in 33 of 76 rebuilt layers. Those 33 differed by a median 3% of the mean reaction energy (0.04 eV), and four by over 10%. On the same structures and one k-point, VASP differed from our DFT code by a mean 0.7% in both 173 reaction energies (0.01 eV) and 100 removal energies (0.03 eV). Lower structures can still have been missed. A rebuilt layer's shift of levels depends on the structure that its search ended in, which all the methods share. In 76 such layers a second search moved it by a mean 22% (0.24 eV) in r²SCAN+rVV10, and by up to 2 eV, with a change of sign. It moved 78 plain overlayers' shifts by a mean 4%, and seven of those by 0.05 to 0.5 eV.", "lowest_structure_in_r²SCAN+rVV10": "Back bonds broken in the cell: 1. Added atoms that lie beneath a neighbour, other than H on N, O or a halogen: 0. Still whole: 2 of the 3 HCl. A whole HCl that only dispersion holds didn't count, and would probably be lower.", "reaction_energies_eV (negative is downhill)": [{"reaction": "HCl(g) → HCl(surface, split or whole)", "mean_from_the_starting_surface": {"r²SCAN+rVV10": 0.11, "RPBE": 0.59, "rev-vdW-DF2": 0.17, "HSE06": 0.36}, "methods_on_its_sign": "they agree", "mean_from_2_to_3_in_the_cell": {"r²SCAN+rVV10": -0.28, "RPBE": 0.01, "rev-vdW-DF2": -0.26, "HSE06": -0.1}}], "taking_off_an_atom": {"about": "The energy to take one atom of the surface into the gas, alone or with ligands from within 5 Å. PET-MAD-S ranked up to 12 unlike atoms that have enough within that reach, mostly with only their own and the nearest others, and DFT relaxed what the easiest of those left behind. That had no further search, so each value is an upper bound on its reaction's energy in this cell. A lone atom was taken from a modified site. Bonds and moves are net changes, since a like atom can drop into the hole. Only these products were tried.", "from_this_surface": [{"leaves_as": "CH₂(g)", "its_unpaired_electrons_in_r²SCAN+rVV10": 2, "energy_eV": {"r²SCAN+rVV10": 5.94, "RPBE": 5.01, "rev-vdW-DF2": 5.97, "HSE06": 6.15}, "methods_on_the_sign": "they agree", "bonds_cut": {"C–C": 2}, "its_ligands": "It had 2 of its 2 ligands already.", "atoms_tried": 12, "largest_move_of_the_rest_Å": 0.52}], "from_the_starting_surface": [{"leaves_as": "CH(g)", "its_unpaired_electrons_in_r²SCAN+rVV10": 1, "energy_eV": {"r²SCAN+rVV10": 10.74, "RPBE": 10.02, "rev-vdW-DF2": 10.79, "HSE06": 11.13}, "methods_on_the_sign": "they agree", "bonds_cut": {"C–C": 3}, "its_ligands": "It had 1 of its 1 ligand already.", "atoms_tried": 3, "largest_move_of_the_rest_Å": 0.38}], "gave_no_value": ["CCl₂"]}, "the_modified_layer": {"about": "All in r²SCAN+rVV10, as means over each group. For the surface's own atoms, two numbers are the values before and after the modification. Bonds are judged by distance. A back bond joins two of the starting surface's atoms, other than H and terminal groups, and counts as broken once it's 25% longer or another atom has gone into it. ICOHP (more negative for a stronger covalent bond, and not a bond energy) and the bond order ICOBI come from our DFT code's own, still provisional projection, and compare only between bonds of the same elements. Bader's charges are left out where their basins are in doubt. Löwdin's depend on the projection, and show only trends.", "added_atoms": [{"atoms": "2 Cl, bonded to 1 H", "height_over_those_Å": 0.3, "Bader_charge_e": -0.36, "Löwdin_charge_e": -0.2, "Cl–H": {"length_Å": 1.303, "ICOHP_eV": -7.6, "ICOBI": 0.86}}, {"atoms": "1 Cl, bonded to 1 C", "height_over_those_Å": 1.75, "Bader_charge_e": -0.33, "Löwdin_charge_e": -0.08, "Cl–C": {"length_Å": 1.845, "ICOHP_eV": -7.14, "ICOBI": 0.88}}, {"atoms": "2 H, bonded to 1 Cl", "height_over_those_Å": -0.3, "Bader_charge_e": 0.34, "Löwdin_charge_e": 0.25, "H–Cl": {"length_Å": 1.303, "ICOHP_eV": -7.6, "ICOBI": 0.86}}, {"atoms": "1 H, bonded to 1 C", "height_over_those_Å": 0.43, "Bader_charge_e": 0.01, "Löwdin_charge_e": 0.18, "H–C": {"length_Å": 1.073, "ICOHP_eV": -9.25, "ICOBI": 0.9}}], "lowest_and_highest_added_atom_over_the_starting_top_Å": [-0.53, 2.7], "mean_distance_to_the_nearest_like_added_atom_Å": {"H": 2.8, "Cl": 3.51}, "the_surface's_atoms": [{"atoms": "1 C, bonded to 1 Cl of the added atoms", "rise_Å": 0.0, "Bader_charge_e": [0.01, 0.08], "change_of_Löwdin_charge_e": 0.2, "back_bonds_an_atom": {"before": 3.0, "kept": 3.0}, "kept_back_bonds": {"to": "C", "length_Å": [1.566, 1.572], "ICOHP_eV": [-10.08, -10.11], "ICOBI": [0.961, 0.955]}}, {"atoms": "1 C, bonded to 1 H of the added atoms", "rise_Å": 0.07, "Bader_charge_e": [0.01, 0.03], "change_of_Löwdin_charge_e": -0.15, "back_bonds_an_atom": {"before": 3.0, "kept": 2.0, "broken": 1.0}, "kept_back_bonds": {"to": "C", "length_Å": [1.538, 1.53], "ICOHP_eV": [-10.65, -10.7], "ICOBI": [0.973, 0.981]}}], "broken_back_bonds_in_the_cell": 1, "held_by_hydrogen_bonds_alone": {"HCl": 2}}, "levels_eV": {"about": "The edges are the highest filled and lowest empty levels on the mesh, from the vacuum over the top face. The whole slab's are often states of its untreated back, so the upper half's take only levels with a third or more of their weight above about the starting slab's middle, and can jump by 1 eV or more as a level crosses that share. They are a thin slab's, which may be surface states, and aren't the bulk's ionisation energy or electron affinity.", "edges": {"r²SCAN+rVV10": {"before": {"whole_slab": [-4.39, -0.44], "upper_half": [-4.39, -0.44]}, "after": {"whole_slab": [-5.13, -1.23], "upper_half": [-5.13, -1.23]}}, "HSE06": {"before": {"whole_slab": [-4.87, -0.55], "upper_half": [-4.87, -0.55]}, "after": {"whole_slab": [-5.62, -1.29], "upper_half": [-5.62, -1.07]}}}, "rise_of_the_vacuum_level_over_the_held_atoms'_potential": {"r²SCAN+rVV10": 0.73, "RPBE": 0.72, "rev-vdW-DF2": 0.69, "HSE06": 0.74}}, "other_structures": {"others_that_r²SCAN+rVV10_relaxed_to_within_0.01_to_0.2_eV_a_cell": 0, "some_with_other_sites_or_bonds (which needn't be the next lowest)": [{"r²SCAN+rVV10_energy_above_this_one_eV_a_cell": 1.06, "added_atoms": "3 Cl bonded to 1 C; 3 H bonded to 1 C. Broken bonds of the surface's own: 5. New ones: 2."}]}, "structure": {"about": "Relaxed in r²SCAN+rVV10, in Cartesian Å, and without its 80 deepest atoms.", "cell": [[10.062, 0.0, 0.0], [0.0, 10.062, 0.0], [0.0, 0.0, 28.0]], "added": ["Cl 7.38 3.05 12.83", "H 8.20 0.91 12.72", "Cl 8.77 9.82 12.56", "H 8.38 3.38 12.06", "Cl 0.04 3.91 10.86", "H 7.55 0.20 9.61"], "others": ["H 5.01 3.76 10.14", "H 2.54 3.75 10.13", "H 2.51 8.80 10.13", "H 5.04 8.80 10.12", "H 7.55 8.69 10.12", "H 5.01 1.29 10.12", "H 0.02 1.28 10.12", "H 10.05 8.81 10.11", "H 2.52 1.28 10.11", "H 2.51 6.31 10.11", "H 7.55 6.43 10.11", "H 10.05 6.34 10.10", "H 5.04 6.31 10.10", "H 7.55 1.79 10.06", "H 7.51 3.25 10.05", "H 7.53 4.86 9.65", "C 7.53 3.88 9.20", "C 7.55 1.18 9.17", "C 5.03 3.35 9.13", "C 2.52 3.34 9.12", "C 2.52 8.38 9.12", "C 10.06 3.32 9.12", "C 5.03 1.71 9.11", "C 5.03 8.37 9.11", "C 0.00 8.38 9.11", "C 2.52 1.72 9.11", "C 10.06 1.69 9.11", "C 2.52 6.75 9.10", "C 10.06 6.77 9.10", "C 5.03 6.75 9.10", "C 7.55 8.35 9.09", "C 7.55 6.78 9.07", "C 8.79 3.76 8.34", "C 1.26 3.71 8.33", "C 6.29 3.76 8.33", "C 3.78 3.70 8.31", "C 6.29 1.32 8.31", "C 3.77 8.74 8.31", "C 8.80 1.31 8.31", "C 1.26 8.74 8.31", "C 6.28 8.73 8.29", "C 3.78 1.37 8.29", "C 1.26 1.36 8.29", "C 8.81 8.73 8.29", "C 1.26 6.41 8.29", "C 3.77 6.40 8.29", "C 8.81 6.41 8.28", "C 6.28 6.41 8.27", "C 1.26 5.04 7.50", "C 3.77 5.04 7.49", "C 3.77 0.01 7.49", "C 1.26 0.00 7.49", "C 8.83 5.05 7.48", "C 6.27 5.05 7.47", "C 6.27 10.06 7.47", "C 8.82 10.05 7.46", "C 8.76 2.55 7.37", "C 6.33 2.56 7.37", "C 1.25 2.55 7.32", "C 3.78 2.56 7.31", "C 3.77 7.59 7.31", "C 1.26 7.59 7.30", "C 6.28 7.59 7.30", "C 8.81 7.59 7.29", "C 2.51 5.04 6.57", "C 2.52 0.01 6.57", "C 7.55 5.04 6.56", "C 0.01 5.04 6.56", "C 5.02 5.04 6.56", "C 7.55 0.00 6.56", "C 5.03 0.00 6.56", "C 0.01 0.00 6.55", "C 10.05 2.55 6.48", "C 5.05 2.55 6.48", "C 7.55 2.55 6.48", "C 2.52 2.56 6.46", "C 2.52 7.59 6.45", "C 5.03 7.59 6.45", "C 7.55 7.59 6.45", "C 0.00 7.59 6.45"]}, "run_times": ["r²SCAN+rVV10 relaxation of the starting surface in our DFT code, with other functionals' single points (160 atoms): 915 s on 16 vCPUs (Intel Xeon).", "r²SCAN+rVV10 relaxations of a gas in our DFT code, with other functionals' single points, 3 runs (2 to 3 atoms): 291 to 1,543 s each on 8 vCPUs (AMD EPYC).", "relaxations with the treatment undone, on the learned potential PET-MAD-S (1.6): 64 s on 16 vCPUs (AMD EPYC 9755).", "r²SCAN+rVV10 relaxations of the surfaces that products leave behind, in our DFT code, with other functionals' single points, 3 runs (158 to 163 atoms): 1,074 to 6,052 s each on 16 vCPUs (AMD EPYC 9755, Intel Xeon, Intel Xeon 6975P-C).", "HSE06 single points in our DFT code, from r²SCAN+rVV10's states, 2 runs (158 to 163 atoms): 91 to 101 s each on one H100.", "a look for atoms to remove, on the learned potential PET-MAD-S (1.6), 2 runs: 74 to 78 s each on 16 vCPUs (Intel Xeon).", "basin hopping on the learned potentials PET-MAD-XS and PET-MAD-S (1.6), 3 runs (166 atoms): 4,266 to 5,223 s each on 16 vCPUs (AMD EPYC).", "random changes to structures, with no calculation: 14 s on 4 vCPUs (AMD EPYC).", "relaxations with a learned potential, and not DFT, 3 runs (166 atoms): 2 to 22 s each on one shared H100.", "r²SCAN+rVV10 relaxations of a coverage's candidates in our DFT code, with other functionals' single points, 3 runs (166 atoms): 864 to 4,390 s each on 16 vCPUs (Intel Xeon, Intel Xeon 6975P-C)."]}